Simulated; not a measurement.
{"material": "amorphous Al₂O₃", "defect": "In in place of Al", "method": "These results are calculated by density functional theory, in the hybrid HSE06 unless a key names another functional. The film is modelled by 6 periodic cells, with no surface, which were chosen from 8 for a low energy and a wide gap. First the learned potential PET-MAD-S 1.6 quenched them from the melt at about 60 K/ps, with springs to keep hot anions from pairing. r²SCAN then aged each by keeping whichever of over 100 local disturbances lowered it, and r²SCAN+rVV10 relaxed it to zero stress. Plain r²SCAN then relaxed its atoms once more. Each site is a random Al atom of a cell. The film only relaxes about the defect, and isn't melted or annealed with it, so an impurity that was there during growth may be bonded otherwise. Our plane-wave PAW DFT code relaxed each charge at fixed volume and spin, first in r²SCAN (500 eV) from distorted starts and from the neighbouring charges' structures, and then in HSE06 (450 eV) from the best of those, at the k-point (¼, ¼, ¼), with Γ too for the band edges. Spin–orbit coupling and zero-point motion are left out. Charged cells have Kumagai and Oba's correction, and vertical levels that of Gake et al., both in our own code, with the film's dielectric constants from perturbation theory in r²SCAN, at Γ in one to three of its cells.", "known_error": "In our tests, mostly on vacancies, H and main-group guests in oxides and nitrides, a site's thermodynamic level in HSE06 moved by 0.05 eV in VASP at the same structures (root mean square), by 0.2 in a cell four times as large, and by 0.2 with 60% more starts, which moved a mean of six sites by 0.1. Most hardly moved, and a few by 1 eV or more. Those starts moved HSE06's vertical levels by 0.4 eV, and formation energies in both HSE06 and r²SCAN by 0.2, apart from two sites in Si₃N₄. Where we compared them, HSE06's gaps of such cells lay from about 1.5 eV under measured ones (SiO₂ and AlN) to about 1 over (Nb₂O₅), so whether a level near an edge is in a real film's gap isn't settled.", "check_against_measurements": "In HSE06, eleven vertical levels in amorphous oxides were 0.9 eV from measured absorption, photoemission and detrapping energies (root mean square), which misses our bar of 0.6, though an absorption also has the attraction that these leave out. The error in a change was 1.2 eV, against 2.1 for predicting none. HSE06's thermodynamic levels in two silicate glasses failed against redox potentials in melts: under 80% of pairs were in order, and changes were worse than predicting none. A melt compensates each charge and these cells don't, and the errors follow the defect's charge, by about 1 eV for each unit.", "definitions": "A level is the Fermi level at which two relaxed charges are equal in energy, whatever barrier lies between them. A vertical level keeps the atoms of its first charge, and has no attraction between electron and hole. Each method's edges are its own highest filled and lowest empty levels of the same cell with nothing added. They can be tail states, and they and the film's own traps can lie on the miscoordinated atoms that a fast quench leaves. U is the level at which a charge gains an electron less that at which it loses one. It is given only at sites where every carrier is on or beside the defect, and the spin on the In changes in both steps with no bond between anions made or broken, so its mean needn't be the difference of the mean levels. A carrier counts as spread if under about half of it lies in a sphere of 15 atoms' volume. So small a cell can't hold a shallow, hydrogen-like state. A state with no unpaired electron is spin-restricted. Each method has its own state of each charge, which is the lowest that it found, except that one with a spread carrier has to be 0.7 eV lower to count, and one with a carrier trapped elsewhere 0.5 eV. Charges that weren't tried can be lower, as the film itself can trap further carriers. A bond is any contact within 0.45 Å of the covalent radii's sum that no third atom bridges at over 80°. Formation energies have the Fermi level at the method's own valence edge, and exchange atoms with tetragonal In and fcc Al. They leave out what the glass itself gained, where undoing the defect shows a gain. If the In held all the change, its formal valence would be the charge plus 3. An atom's spin or share is that in its Voronoi cell.", "charges_tried": ["+1", "0", "−1", "−2"], "site": "1 of 6", "place_angstrom": [2.34, 6.33, 3.1], "bonds_of_the_Al_that_was_there_in_r2scan": "O at 1.82, O at 1.89, O at 1.94, O at 1.99, O at 2.00, O at 2.22 Å", "the_host_cells_atoms_by_number_of_bonds_in_r2scan": {"Al": {"4": 16, "5": 25, "6": 3}, "O": {"3": 57, "4": 9}}, "structure_before_relaxing_made_from_the_r2scan_host": {"lattice_angstrom": [[10.449, 0.259, -0.019], [0.262, 10.756, 0.165], [-0.018, 0.166, 10.526]], "positions_angstrom": {"Al1": [6.58, 10.98, 6.12], "Al2": [1.52, 3.31, 2.31], "Al3": [10.37, 10.93, 10.51], "Al4": [8.77, 9.14, 6.63], "Al5": [0.96, 8.06, 4.69], "Al6": [7.98, 6.15, 5.68], "Al7": [7.41, 5.79, 0.95], "Al8": [1.61, 1.05, 4.25], "Al9": [8.69, 9.91, 3.99], "Al10": [6.87, 8.11, 9.58], "Al11": [3.22, 6.97, 6.41], "Al12": [0.59, 3.12, 9.96], "Al13": [7.49, 10.69, 8.89], "Al14": [1.97, 8.17, 0.34], "Al15": [7.81, 3.78, 6.49], "Al16": [9.69, 1.61, 2.25], "Al17": [3.84, 7.44, 8.91], "Al18": [6.01, 8.2, 6.85], "Al19": [8.77, 5.45, 8.91], "Al20": [4.64, 2.1, 4.0], "Al21": [2.36, 0.94, 8.54], "Al22": [9.95, 7.95, 9.27], "Al23": [9.3, 7.01, 3.03], "Al24": [0.28, 5.63, 0.72], "Al25": [6.92, 1.86, 1.5], "Al26": [3.53, 3.02, 10.41], "Al27": [8.29, 2.46, 8.82], "Al28": [2.07, 0.73, 1.0], "Al29": [0.48, 2.52, 6.94], "Al30": [1.43, 8.69, 7.69], "Al31": [4.79, 7.46, 1.51], "Al32": [3.37, 9.71, 3.6], "Al33": [5.03, 2.28, 7.23], "Al34": [3.55, 10.23, 6.75], "Al35": [7.92, 4.07, 3.42], "Al36": [2.69, 4.0, 5.0], "Al37": [4.94, 5.2, 5.42], "Al38": [5.03, 4.35, 2.28], "Al39": [3.0, 4.25, 7.91], "Al40": [9.11, 1.53, 5.36], "Al41": [6.05, 3.78, 9.64], "Al42": [5.94, 10.16, 3.1], "Al43": [8.3, 9.64, 1.15], "O44": [1.94, 4.58, 3.37], "O45": [7.37, 9.26, 7.85], "O46": [2.87, 2.28, 4.47], "O47": [5.61, 1.81, 5.51], "O48": [8.24, 3.07, 4.85], "O49": [7.26, 5.09, 9.97], "O50": [0.45, 1.38, 5.6], "O51": [5.01, 6.96, 5.99], "O52": [10.07, 8.86, 7.75], "O53": [2.48, 8.13, 3.67], "O54": [6.75, 4.95, 2.36], "O55": [8.8, 0.74, 9.12], "O56": [8.7, 5.3, 7.07], "O57": [3.09, 5.77, 5.11], "O58": [8.58, 5.74, 4.06], "O59": [0.42, 1.44, 0.49], "O60": [3.13, 1.2, 10.1], "O61": [4.38, 0.35, 3.52], "O62": [6.9, 3.4, 7.97], "O63": [2.2, 10.81, 2.81], "O64": [1.96, 10.34, 7.85], "O65": [0.55, 2.14, 3.14], "O66": [9.4, 3.76, 9.33], "O67": [7.03, 10.84, 1.94], "O68": [7.63, 7.79, 6.01], "O69": [8.44, 10.92, 6.26], "O70": [6.68, 4.94, 5.61], "O71": [0.93, 1.95, 8.52], "O72": [2.21, 3.86, 9.5], "O73": [0.57, 3.97, 1.0], "O74": [9.1, 6.2, 1.45], "O75": [1.55, 7.63, 6.25], "O76": [3.39, 8.48, 7.52], "O77": [3.28, 6.01, 8.01], "O78": [5.64, 2.51, 2.51], "O79": [9.16, 0.23, 1.28], "O80": [1.66, 3.81, 6.61], "O81": [7.11, 9.7, 10.31], "O82": [8.29, 7.22, 9.16], "O83": [4.59, 4.06, 4.02], "O84": [6.38, 7.2, 0.72], "O85": [4.09, 6.06, 2.31], "O86": [1.51, 6.75, 1.33], "O87": [4.86, 3.98, 0.5], "O88": [5.26, 9.76, 6.36], "O89": [4.51, 3.19, 8.81], "O90": [9.11, 2.58, 7.05], "O91": [0.46, 6.75, 3.66], "O92": [5.56, 7.6, 8.55], "O93": [9.7, 9.16, 10.57], "O94": [8.35, 2.8, 2.16], "O95": [4.81, 8.87, 2.59], "O96": [3.57, 1.15, 7.28], "O97": [8.56, 8.64, 2.68], "O98": [4.19, 3.9, 6.51], "O99": [6.98, 2.36, 10.28], "O100": [3.71, 7.99, 10.61], "O101": [1.62, 10.07, 10.91], "O102": [6.21, 0.95, 7.76], "O103": [2.65, 10.26, 5.2], "O104": [9.19, 0.72, 3.74], "O105": [2.79, 2.45, 1.48], "O106": [7.01, 10.05, 4.48], "O107": [9.82, 9.03, 5.05], "O108": [10.35, 6.18, 9.54], "O109": [1.44, 7.9, 9.27], "In110": [2.34, 6.33, 3.1]}}, "gap_in_hse06_ev": 5.67, "gap_in_r2scan_ev": 4.57, "levels": [{"charges": "+1/0", "above_valence_edge_in_hse06_ev": 0.56, "below_conduction_edge_in_hse06_ev": 5.12, "above_valence_edge_in_r2scan_ev": -0.17, "notes_on_hse06": ["Here a carrier lies mainly on the film's atoms beyond the defect's first neighbours at charge +1, in a trap that the film has anyway or that the defect made."]}, {"charges": "0/−1", "above_valence_edge_in_hse06_ev": 5.61, "below_conduction_edge_in_hse06_ev": 0.06, "above_valence_edge_in_r2scan_ev": 4.63}, {"charges": "−1/−2", "above_valence_edge_in_hse06_ev": 4.36, "below_conduction_edge_in_hse06_ev": 1.31, "above_valence_edge_in_r2scan_ev": 3.55}, {"charges": "0/−2", "above_valence_edge_in_hse06_ev": 4.99, "below_conduction_edge_in_hse06_ev": 0.68, "above_valence_edge_in_r2scan_ev": 4.09}], "vertical_levels": [{"from_charge": "−1", "to_charge": "0", "above_valence_edge_in_hse06_ev": 3.58, "below_conduction_edge_in_hse06_ev": 2.09}, {"from_charge": "−1", "to_charge": "−2", "above_valence_edge_in_hse06_ev": 6.38, "below_conduction_edge_in_hse06_ev": -0.71, "notes_on_hse06": ["Here it lies within the conduction band."]}, {"from_charge": "−2", "to_charge": "−1", "above_valence_edge_in_hse06_ev": 2.6, "below_conduction_edge_in_hse06_ev": 3.07}], "u_by_charge_in_hse06_ev": {"−1": -1.25}, "states_in_hse06": [{"charge": "+1", "unpaired_electrons": 1, "carriers": "some trapped elsewhere in the film", "lowest_of_the_charges_tried_at_fermi_levels": "below 0.56 eV", "formation_energy_in_r2scan_ev": 3.6, "correction_included_in_hse06_ev": 0.37, "bonds_of_the_added_In": "O at 2.04, O at 2.09, O at 2.12, O at 2.19, O at 2.23, O at 2.28 Å", "atoms_with_most_spin": [{"atom": "O102", "spin": 0.75, "from_the_added_atom_angstrom": 8.1, "bonds": "Al at 1.80, Al at 1.91 Å"}, {"atom": "O62", "spin": 0.2, "from_the_added_atom_angstrom": 7.3, "bonds": "Al at 1.81, Al at 1.91, Al at 1.99, Al at 2.21 Å"}], "other_minima": [{"uncorrected_energy_over_this_in_hse06_ev": 0.44, "unpaired_electrons": 1}], "unpaired_electrons_tried_in_either_method": [1], "starts": {"HSE06": 3, "r²SCAN": 10}, "largest_force_ev_per_angstrom": 0.019, "relaxed_positions_of_atoms_that_moved_over_0.15_angstrom": {"Al1": [6.55, 10.94, 5.84], "O44": [1.78, 4.41, 3.56], "O53": [2.43, 8.27, 3.77], "O62": [6.87, 3.18, 7.92], "O85": [4.3, 6.01, 2.18], "O86": [1.42, 6.83, 1.21], "O91": [0.32, 6.82, 3.67], "O102": [6.15, 1.04, 7.98]}}, {"charge": "0", "unpaired_electrons": 0, "lowest_of_the_charges_tried_at_fermi_levels": "above 0.56 eV and below 4.99 eV", "formation_energy_in_r2scan_ev": 3.44, "bonds_of_the_added_In": "O at 2.04, O at 2.08, O at 2.11, O at 2.19, O at 2.22, O at 2.29 Å", "unpaired_electrons_tried_in_either_method": [0], "starts": {"HSE06": 1, "r²SCAN": 10}, "largest_force_ev_per_angstrom": 0.024, "relaxed_positions_of_atoms_that_moved_over_0.15_angstrom": {"O44": [1.8, 4.41, 3.55], "O53": [2.44, 8.27, 3.76], "O85": [4.31, 6.02, 2.18], "O86": [1.43, 6.82, 1.22]}}, {"charge": "−1", "unpaired_electrons": 1, "carriers": "on or beside the defect", "formation_energy_in_r2scan_ev": 8.07, "correction_included_in_hse06_ev": 0.08, "bonds_of_the_added_In": "O at 2.19, O at 2.23, O at 2.28, O at 2.32, O at 2.32, O at 2.41 Å", "atoms_with_most_spin": [{"atom": "In110", "spin": 0.36}, {"atom": "O44", "spin": 0.13, "from_the_added_atom_angstrom": 2.4, "bonds": "Al at 1.72, Al at 1.78, In at 2.41 Å"}, {"atom": "O85", "spin": 0.11, "from_the_added_atom_angstrom": 2.2, "bonds": "Al at 1.73, Al at 1.84, In at 2.23 Å"}], "unpaired_electrons_tried_in_either_method": [1], "starts": {"HSE06": 1, "r²SCAN": 13}, "largest_force_ev_per_angstrom": 0.027, "relaxed_positions_of_atoms_that_moved_over_0.15_angstrom": {"Al3": [10.3, 11.01, 10.37], "Al8": [1.67, 1.14, 4.53], "Al14": [2.06, 8.53, 0.41], "Al16": [9.81, 1.49, 2.25], "Al17": [3.67, 7.53, 8.93], "Al21": [2.19, 0.68, 8.63], "Al29": [0.4, 2.54, 7.1], "Al31": [4.92, 7.52, 1.44], "Al32": [3.37, 9.59, 3.41], "Al33": [4.88, 2.18, 7.23], "Al36": [2.49, 3.89, 5.25], "Al38": [5.19, 4.33, 2.24], "O44": [1.36, 4.1, 3.88], "O46": [2.98, 2.26, 4.67], "O50": [0.39, 1.55, 5.65], "O53": [2.53, 8.08, 3.91], "O54": [6.91, 4.86, 2.24], "O57": [3.05, 5.6, 5.18], "O61": [4.27, 0.4, 3.3], "O63": [2.47, 9.89, 1.89], "O64": [1.84, 10.33, 7.52], "O65": [0.95, 1.57, 2.97], "O75": [1.46, 7.49, 6.3], "O78": [5.81, 2.48, 2.56], "O80": [1.61, 3.8, 6.85], "O85": [4.49, 6.03, 2.19], "O86": [1.36, 7.08, 1.19], "O94": [8.53, 2.75, 2.21], "O95": [4.95, 8.81, 2.65], "O96": [3.48, 1.03, 7.35], "O100": [3.77, 8.13, 10.64], "O101": [1.58, 10.34, 10.16], "O103": [2.64, 10.32, 4.98], "O109": [1.66, 7.96, 9.25], "In110": [2.41, 6.08, 3.01]}}, {"charge": "−2", "unpaired_electrons": 0, "carriers": "on or beside the defect", "lowest_of_the_charges_tried_at_fermi_levels": "above 4.99 eV", "formation_energy_in_r2scan_ev": 11.62, "correction_included_in_hse06_ev": 0.5, "bonds_of_the_added_In": "O at 2.17, O at 2.21, O at 2.30, O at 2.42, O at 2.50, Al at 2.60 Å", "unpaired_electrons_tried_in_either_method": [0, 2], "starts": {"HSE06": 1, "r²SCAN": 32}, "largest_force_ev_per_angstrom": 0.035, "relaxed_positions_of_atoms_that_moved_over_0.15_angstrom": {"Al2": [1.67, 3.75, 2.35], "Al3": [10.3, 11.0, 10.38], "Al5": [0.91, 7.91, 4.69], "Al8": [1.72, 1.1, 4.49], "Al10": [6.86, 8.19, 9.43], "Al11": [3.12, 6.81, 6.34], "Al14": [2.17, 8.57, 0.37], "Al16": [9.91, 1.45, 2.25], "Al17": [3.67, 7.49, 8.89], "Al18": [5.77, 8.08, 6.73], "Al21": [2.19, 0.62, 8.75], "Al24": [0.36, 5.81, 0.7], "Al25": [7.14, 1.87, 1.55], "Al28": [2.1, 0.85, 1.24], "Al29": [0.42, 2.42, 7.11], "Al31": [5.02, 7.58, 1.42], "Al32": [3.37, 9.57, 3.38], "Al33": [4.89, 2.15, 7.27], "Al35": [8.13, 4.05, 3.38], "Al36": [2.12, 3.86, 5.14], "Al37": [4.83, 4.98, 5.44], "Al38": [5.27, 4.35, 2.25], "Al42": [5.91, 10.29, 3.05], "O44": [0.88, 3.65, 3.9], "O46": [2.95, 2.33, 4.67], "O51": [4.87, 6.8, 5.83], "O53": [2.53, 8.05, 3.89], "O54": [7.01, 4.83, 2.21], "O57": [2.94, 5.43, 5.21], "O61": [4.22, 0.46, 3.21], "O63": [2.59, 9.82, 1.78], "O64": [1.89, 10.29, 7.54], "O65": [1.13, 1.0, 2.86], "O70": [6.61, 4.91, 5.74], "O71": [0.9, 1.83, 8.64], "O75": [1.44, 7.45, 6.27], "O76": [3.42, 8.41, 7.28], "O78": [5.86, 2.48, 2.56], "O80": [1.58, 3.72, 6.84], "O83": [4.73, 4.04, 3.92], "O84": [6.56, 7.29, 0.62], "O85": [4.64, 6.09, 2.19], "O86": [1.38, 7.16, 1.13], "O89": [4.57, 3.07, 8.9], "O91": [0.32, 6.74, 3.62], "O94": [8.63, 2.74, 2.21], "O95": [4.99, 8.84, 2.67], "O96": [3.52, 0.97, 7.47], "O98": [4.24, 3.77, 6.65], "O99": [7.13, 2.4, 10.34], "O100": [3.88, 8.11, 10.61], "O101": [1.5, 10.25, 10.09], "O103": [2.76, 10.3, 5.01], "O105": [2.79, 2.58, 1.6], "O109": [1.87, 7.93, 9.2], "In110": [2.53, 6.14, 2.84]}}]}